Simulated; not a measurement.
{"formula": "Ba3GdInS6", "space_group": "R-3c", "property": "band gap", "method": {"name": "HSE06, without phonons or spin–orbit coupling", "program": "dft", "known_error": "In our tests on 150 semiconductors to which it gave 1 to 4 eV, HSE06 missed the measured gap by 0.3 eV on average, and was up to about 1 eV too narrow in ionic ones."}, "notes": ["The least direct gap is taken within one spin.", "HSE06 with spin–orbit coupling isn't set up here for magnets.", "Spin–orbit coupling, which is left out, may change this gap.", "Coordinates of k are in the reciprocal axes of the conventional cell.", "The remaining notes are on the crystal's structure and ground state.", "r²SCAN+rVV10 can choose the wrong magnetic order, or give one to a crystal that really has none."], "caution": "The crystal's structure or ground state is in some doubt; see the notes after the results.", "values": {"band_gap_eV": 3.41, "gap_type": "indirect", "valence_top_at": "zone-boundary point k = (0.5, 0.5, 0)", "conduction_bottom_at": "Γ", "least_direct_gap_eV": 3.53, "least_direct_gap_at": "Γ", "band_gap_with_spin_orbit_eV": null}, "structure": {"cell": {"a": 12.107, "c": 13.84}, "sites": [["Ba", "18e", 0.3805, 0, 0.25], ["Gd", "6a", 0, 0, 0.25], ["In", "6b", 0, 0, 0], ["S", "36f", 0.0274, 0.1841, 0.3836]], "relaxed_in": "r²SCAN+rVV10", "starting_structure": "a measured one from the Crystallography Open Database"}, "ground_state": {"method": "r²SCAN+rVV10", "program": "dft", "energy_above_hull_meV_per_atom": 0, "band_gap_eV": 2.85, "magnetic_order": "ferromagnetic", "kind_of_order_is_decided_in_this_method": false}, "notes_on_the_results": {"notes": ["Both edges belong to the majority spin.", "The remaining notes are on the crystal's structure and ground state.", "The magnetic order is undecided, since the lowest states are too close to rank with confidence."]}, "run_times": {"this_property": ["HSE06 single point with band energies (22 atoms, 3×3×3 k-mesh, bands at 4 k-points, spin-polarised): 97 s on 16 vCPUs (AMD EPYC)."]}}